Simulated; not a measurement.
{"formula": "Ag3SbO4", "space_group": "P4_122", "property": "surface energy and band edges", "of": {"face": "(0 0 1)", "termination": "2 O, with Ag3Sb at 0.16 Å beneath it as cut"}, "method": {"name": "r²SCAN on a slab", "program": "dft"}, "notes": ["The cut breaks 11.7 Ag–O (2.15 to 2.57 Å), 9.8 Ag–Ag (2.85 to 3.16 Å) and 3.9 Sb–O (2.02 Å) bonds per nm², for the two new faces together.", "The slab is bare and stoichiometric. A learned potential (PET-OMat) chose its cut and starting positions, from which r²SCAN relaxed it, with its middle held.", "The values leave out spin–orbit coupling.", "The remaining notes are on the crystal's structure and ground state.", "r²SCAN puts Cu's and Ag's filled d levels too high, so such a compound's gap is typically 0.8 to 1.5 eV too narrow, and can close."], "caution": "Some of these results are doubtful; see the notes after them.", "values": {"surface_energy_J_per_m2": null, "ionisation_energy_eV": null, "electron_affinity_eV": null}, "structure": {"cell": {"a": 7.15, "c": 8.735}, "sites": [["Ag", "4a", 0, 0.1804, 0], ["Ag", "4a", 0, 0.7374, 0], ["Ag", "4b", 0.5, 0.7992, 0], ["Sb", "4b", 0.5, 0.2791, 0], ["O", "8d", 0.0866, 0.3047, 0.7337], ["O", "8d", 0.3042, 0.4842, 0.9799]], "relaxed_in": "r²SCAN", "starting_structure": "a calculated one from the Materials Project", "slab": {"atoms": 96, "thickness_A": 26.2, "surface_cell": {"a": 7.15, "b": 7.15, "gamma": 90.0}}}, "ground_state": {"method": "r²SCAN", "program": "dft", "energy_above_hull_meV_per_atom": 6, "magnetic_order": "none"}, "notes_on_the_results": {"notes": ["More than 3.5 Å below the face, neighbouring atoms move 0.6 Å against each other as the slab relaxes, so it may no longer be a piece of this crystal. So its figures are unreliable, and none is given as a value."], "on_the_method": {"known_error": "None applies, since it gives no value."}}, "run_times": {"this_property": ["The learned potential PET-OMat, first guess at the structure, which DFT may not use (32 atoms): 12 s on 4 vCPUs (AMD EPYC).", "The learned potential PET-OMat, screening and relaxations of candidate slabs, 4 runs: from 3.4 min (at most 128 atoms, 1 face) to 31 min (at most 128 atoms, 11 faces) on 16 vCPUs (AMD EPYC), summing to 53 min.", "r²SCAN relaxation in a fixed cell, 10 runs (cell with vacuum): from 66 s (64 atoms, 16 k-points, 7 steps) to 5.9 min (96 atoms, 30 k-points, 9 steps) on 16 vCPUs, summing to 26 min.", "r²SCAN single point, 13 runs: from 26 s (64 atoms, 9 k-points, cell with vacuum) to 5.2 min (96 atoms, 56 k-points, cell with vacuum) on 16 vCPUs, summing to 26 min.", "r²SCAN single point, 3 runs (32 atoms): from 57 s (4×4×4 k-mesh) to 2.1 min (84 k-points) on 4 vCPUs (AMD EPYC), summing to 4.5 min.", "r²SCAN single point with band energies, 3 runs (cell with vacuum): from 2.4 min (128 atoms, 12 k-points, bands at 14 k-points) to 10 min (96 atoms, 56 k-points, bands at 16 k-points) on 16 vCPUs, summing to 15 min.", "r²SCAN single point with band energies, 2 runs (32 atoms, bands at 1 k-point): 33 s (32 k-points) and 40 s (54 k-points) on 4 vCPUs (AMD EPYC).", "HSE06 single point (32 atoms, 32 k-points): 69 s on 16 vCPUs (AMD EPYC).", "HSE06 single point, 2 runs (cell with vacuum): 43 min (96 atoms, 4 k-points) and 47 min (64 atoms, 9 k-points) on 32 vCPUs.", "Together these used 81 vCPU-hours.", "These runs were for 4 cuts of its faces together."]}}